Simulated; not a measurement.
{"formula": "CdNi(SO4)2", "space_group": "P-3m1", "property": "effective masses", "method": {"name": "r²SCAN+U without spin–orbit coupling or phonons, as the bare bands' conductivity masses, averaged over each edge's carriers at 300 K", "program": "The DFT code and BoltzTraP2 26.3.1", "known_error": "We have no test on magnets, whose masses depend strongly on the functional and the U."}, "notes": ["A carrier's mass is the harmonic mean over directions.", "The distance to the next band is the least at one k-point, among the states within 0.1 eV of the edge.", "The masses are averaged over magnetic domains.", "The moments are held in their order, which a real crystal may have lost at 300 K. Another order, even of nearly the same energy, can halve or double a heavy mass.", "These masses can depend strongly on the U, and with the same U two codes differed by a quarter in one of our tests. Real carriers in such a crystal may hop as small polarons, which are left out.", "The remaining notes are on the crystal's structure and ground state.", "In our tests on oxides of divalent Mn or Ni, the gap in r²SCAN with a U was mostly too narrow, by up to 1.8 eV.", "r²SCAN+U can choose the wrong magnetic order, or give one to a crystal that really has none."], "values": {"electron_mass_mₑ": 2.6, "electron_masses_by_direction_mₑ": {"in the ab plane": 2.0, "along c": 6.2}, "electron_density_of_states_mass_mₑ": 1.8, "effective_density_of_conduction_states_at_300_K_per_cm3": 6.2e+19, "distance_to_the_next_conduction_band_of_its_spin_eV": 0.06, "hole_mass_mₑ": 2.8, "hole_masses_by_direction_mₑ": {"in the ab plane": 2.6, "along c": 3.4}, "hole_density_of_states_mass_mₑ": 4.5, "effective_density_of_valence_states_at_300_K_per_cm3": 2.4e+20, "distance_to_the_next_valence_band_of_its_spin_eV": 0.05}, "structure": {"cell": {"a": 5.098, "c": 6.394}, "sites": [["Cd", "1a", 0, 0, 0], ["Ni", "1b", 0, 0, 0.5], ["S", "2d", "1/3", "2/3", 0.2124], ["O", "2d", "1/3", "2/3", 0.9852], ["O", "6i", 0.1741, 0.8259, 0.2882]], "relaxed_in": "r²SCAN+U (U = 2.4 eV on Ni)", "starting_structure": "a calculated one from the Alexandria database"}, "ground_state": {"method": "r²SCAN+U", "program": "dft", "energy_above_hull_meV_per_atom": 70, "magnetic_order": "antiferromagnetic"}, "notes_on_the_results": {"notes": ["The magnetic cell is twice as large as the crystal's primitive cell. That folds the bands, so the next band can be the same one, brought from another wavevector."]}, "run_times": {"this_property": ["r²SCAN+U single point with band energies, 7 runs (24 atoms, 144 k-points, spin-polarised): from 10 s (bands at 12 k-points) to 47 s (bands at 320 k-points) on 16 vCPUs (AMD EPYC), summing to 3.2 min.", "BoltzTraP2, band interpolation and Boltzmann transport (24 atoms, 22 bands, 596 irreducible k-points): 43 s on 4 vCPUs (AMD EPYC).", "Together these used 55 vCPU-minutes."]}}